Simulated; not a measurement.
{"material": "amorphous In₃₆Zn₃₆Ge₂₈ oxide", "family": "amorphous oxide semiconductors", "design": {"base": "Zn", "second": "Ge", "second_percent": 28, "third": "In", "third_percent": 36, "fourth": null, "fourth_percent": 0}, "nominal_atomic_percent": {"Ge": 11.38, "In": 14.63, "O": 59.35, "Zn": 14.63}, "method": "One cell of this glass, which learned potentials quenched from the melt and DFT then relaxed. One cell's values scatter about the glass's. Springs kept the hot anions from pairing. So fast a quench leaves more disorder than a real glass has, and the composition may really crystallise or unmix. VASP then calculated the cells in r²SCAN+rVV10 at one k-point, without spin. A cell counts as relaxed if no force is over 0.15 eV/Å. A learned potential proposes how the ions follow a strain or a field, and directions in which it slides are pinned. That can leave one cell's modulus a fifth too high. The moduli are Voigt's averages, an upper bound. Neighbours are counted within 1.32 times the cation's usual distance to its three nearest anions, and their means are over the cations. The mean bond length averages each kind of bond's median. The formation energy is from the elements' crystals and molecules, whose runs had their own cutoff and k-meshes, with no correction. The electrons' responses are plain r²SCAN's. ε∞ is from our DFT code, by perturbation theory on a 3×3×3 mesh, with the cells as VASP had relaxed them. The ions' part of κ is VASP's, with Born charges from a finite field at one k-point. The spectrum is VASP's, of independent electrons on a 3×3×3 mesh, with the empty bands raised by HSE06's shift. Tauc's line is fitted where α is 30,000 to 200,000 per cm, and no gap is given where it ends well below the cells' lowest transitions. The index is at 633 nm, from our DFT code's ε∞, with that spectrum's dispersion.", "check_against_measurements": {"summary": "Against measurements on dense films and bulk glasses of oxides and oxynitrides, this method's mean error, and its root-mean-square error in a change, were: density 1% low and 5% (45 cases); Young's modulus 18% low and 21% (29 cases); index 1% high and 3% (34 cases); dielectric constant κ 3% low and 37% (76 cases); Tauc gap 13% low and 23% (31 cases, and 1 with no value). Over amorphous materials of all sorts, they were 1% high and 2% for 50 bond lengths, and 1% high and 13% for 53 coordination numbers. No formation energy or thermal conductivity was compared. Those cases had ε∞ from VASP's finite field at one k-point, so the index and κ with our DFT code's ε∞ haven't been compared with measurements.", "properties": {"density": {"bar": "met", "least_change_taken_as_resolved": "12%"}, "Young's modulus": {"bar": "missed, with an error in a change of 21% (23% among films), against a bar of 11% and 64% for predicting no change", "least_change_taken_as_resolved": "26%"}, "refractive index": {"bar": "missed, with an error in a change of 4.1% among films, against a bar of 3.5% and 19% for predicting no change", "least_change_taken_as_resolved": "7%"}, "dielectric constant κ": {"bar": "missed, with an error in a change of 37% (45% among films), against a bar of 15% and 90% for predicting no change", "least_change_taken_as_resolved": "57%"}, "mean bond length": {"bar": "missed, with an error in a change of 2.7% among films, against a bar of 2% and 22% for predicting no change", "least_change_taken_as_resolved": "4%"}, "mean coordination number": {"bar": "missed, with an error in a change of 13% (15% among films), against a bar of 10% and 69% for predicting no change", "least_change_taken_as_resolved": "17%"}}}, "atoms_in_the_cell": {"Ge": 11, "In": 14, "O": 57, "Zn": 14}, "density_g_per_cm3": 5.953, "youngs_modulus_gpa": 112.565, "mean_coordination": 4.974, "mean_bond_length_angstrom": 2.018, "formation_energy_ev_per_atom": -1.751, "static_dielectric_constant": 13.986, "refractive_index": 2.04, "bulk_modulus_gpa": 109.528, "shear_modulus_gpa": 42.359, "electronic_dielectric_constant": 3.996, "hse06_gap_between_levels_at_gamma_ev": 2.856, "failures": [], "structure_from_the_learned_potential": {"cubic_cell_side_angstrom": 10.609, "positions_angstrom": {"Ge": [[8.211, 0.044, 8.47], [7.705, 6.756, 7.587], [3.393, 4.177, 2.555], [7.351, 8.076, 2.649], [4.456, 9.518, 4.104], [7.644, 3.733, 5.733], [0.234, 5.493, 10.081], [3.162, 1.793, 7.664], [2.188, 8.881, 1.476], [1.945, 8.711, 6.251], [9.896, 0.554, 6.111]], "In": [[0.207, 3.153, 7.634], [5.77, 6.496, 5.114], [0.872, 2.639, 1.692], [8.764, 5.316, 2.643], [0.232, 3.746, 4.65], [2.246, 1.161, 4.397], [6.062, 5.694, 10.603], [8.651, 1.484, 2.539], [8.391, 3.189, 10.286], [2.648, 5.821, 5.565], [5.408, 4.28, 7.723], [10.275, 9.677, 3.451], [2.919, 7.153, 9.053], [5.045, 9.158, 7.439]], "O": [[1.234, 7.351, 5.382], [6.674, 9.722, 8.746], [9.773, 3.209, 2.92], [2.737, 3.441, 1.012], [6.818, 1.973, 1.751], [3.507, 0.122, 7.952], [4.361, 2.692, 8.64], [9.305, 7.155, 7.066], [7.61, 4.601, 1.124], [8.428, 10.106, 6.775], [7.636, 1.46, 9.341], [10.269, 5.755, 3.951], [2.712, 5.663, 3.33], [2.852, 9.784, 5.103], [7.206, 5.196, 6.78], [10.388, 7.144, 9.886], [9.289, 9.582, 9.477], [8.698, 7.387, 1.707], [9.79, 1.196, 7.805], [1.855, 2.431, 8.653], [4.543, 5.079, 5.956], [1.641, 10.046, 0.261], [1.767, 5.379, 9.233], [6.395, 9.557, 3.077], [6.339, 2.722, 6.309], [9.28, 3.503, 6.15], [5.542, 9.885, 5.553], [0.597, 1.776, 5.687], [1.5, 8.709, 7.988], [8.624, 8.466, 4.168], [6.968, 6.526, 3.462], [3.445, 7.658, 6.794], [0.962, 0.676, 2.827], [2.002, 3.158, 3.465], [6.512, 3.836, 9.517], [0.287, 9.711, 5.653], [6.108, 7.724, 1.096], [7.49, 6.761, 9.311], [8.869, 0.682, 4.566], [0.926, 8.277, 2.533], [9.933, 1.936, 0.494], [7.458, 4.065, 4.059], [4.915, 0.412, 0.159], [2.727, 7.364, 0.721], [0.233, 5.071, 1.182], [4.741, 5.196, 1.641], [6.457, 7.634, 6.735], [9.849, 4.292, 9.199], [4.291, 8.638, 9.36], [4.462, 7.703, 4.051], [4.681, 3.38, 3.441], [3.68, 9.339, 2.301], [4.423, 5.543, 9.184], [1.259, 4.48, 6.3], [9.09, 10.201, 1.789], [3.349, 2.159, 5.981], [4.401, 0.732, 3.704]], "Zn": [[4.315, 7.123, 2.103], [10.304, 10.601, 0.279], [8.688, 7.891, 10.502], [5.82, 9.211, 10.464], [9.873, 7.231, 5.186], [5.401, 0.641, 2.02], [6.266, 3.757, 2.424], [5.018, 2.214, 4.957], [7.43, 9.843, 5.059], [1.033, 6.333, 2.544], [3.262, 10.328, 9.835], [5.786, 1.845, 9.792], [3.085, 3.987, 9.772], [10.315, 8.306, 8.284]]}}, "structure_relaxed_by_dft": {"cubic_cell_side_angstrom": 10.57, "positions_angstrom": {"Ge": [[8.178, 0.051, 8.444], [7.683, 6.731, 7.557], [3.385, 4.157, 2.546], [7.334, 8.053, 2.642], [4.463, 9.486, 4.077], [7.621, 3.692, 5.713], [0.232, 5.479, 10.05], [3.133, 1.785, 7.629], [2.174, 8.851, 1.469], [1.946, 8.686, 6.223], [9.859, 0.55, 6.095]], "In": [[0.201, 3.145, 7.632], [5.751, 6.447, 5.091], [0.868, 2.623, 1.681], [8.742, 5.292, 2.638], [0.243, 3.727, 4.644], [2.247, 1.153, 4.37], [6.043, 5.696, 10.563], [8.595, 1.481, 2.522], [8.348, 3.178, 10.252], [2.639, 5.798, 5.546], [5.384, 4.262, 7.695], [10.226, 9.647, 3.435], [2.899, 7.119, 9.013], [5.032, 9.121, 7.416]], "O": [[1.23, 7.32, 5.361], [6.648, 9.677, 8.726], [9.741, 3.183, 2.913], [2.741, 3.4, 1.004], [6.782, 1.974, 1.692], [3.489, 0.111, 7.892], [4.335, 2.684, 8.603], [9.289, 7.121, 7.042], [7.593, 4.601, 1.112], [8.398, 10.061, 6.749], [7.594, 1.47, 9.298], [10.239, 5.721, 3.951], [2.713, 5.65, 3.32], [2.846, 9.745, 5.064], [7.185, 5.171, 6.743], [10.372, 7.139, 9.862], [9.254, 9.544, 9.447], [8.688, 7.353, 1.708], [9.757, 1.186, 7.795], [1.829, 2.392, 8.643], [4.525, 5.032, 5.928], [1.618, 10.006, 0.247], [1.76, 5.339, 9.193], [6.352, 9.536, 3.072], [6.324, 2.677, 6.303], [9.257, 3.474, 6.141], [5.516, 9.875, 5.544], [0.605, 1.756, 5.664], [1.508, 8.696, 7.966], [8.58, 8.437, 4.155], [6.948, 6.49, 3.443], [3.442, 7.618, 6.767], [0.969, 0.658, 2.791], [1.999, 3.15, 3.454], [6.483, 3.84, 9.479], [0.291, 9.668, 5.629], [6.097, 7.705, 1.1], [7.471, 6.741, 9.282], [8.829, 0.686, 4.544], [0.915, 8.251, 2.534], [9.891, 1.929, 0.481], [7.437, 4.021, 4.036], [4.859, 0.422, 0.15], [2.695, 7.317, 0.723], [0.233, 5.037, 1.188], [4.722, 5.176, 1.617], [6.442, 7.613, 6.695], [9.793, 4.29, 9.169], [4.267, 8.602, 9.335], [4.455, 7.669, 4.041], [4.681, 3.374, 3.435], [3.674, 9.305, 2.281], [4.408, 5.538, 9.142], [1.267, 4.457, 6.305], [9.024, 10.151, 1.775], [3.333, 2.169, 5.951], [4.375, 0.746, 3.683]], "Zn": [[4.286, 7.093, 2.106], [10.26, 10.561, 0.274], [8.662, 7.885, 10.472], [5.784, 9.189, 10.44], [9.838, 7.208, 5.168], [5.342, 0.667, 1.995], [6.242, 3.755, 2.388], [5.012, 2.201, 4.946], [7.389, 9.816, 5.049], [1.035, 6.314, 2.535], [3.221, 10.288, 9.772], [5.752, 1.851, 9.772], [3.094, 3.973, 9.748], [10.283, 8.292, 8.249]]}}, "run_times": ["r²SCAN response to a field in our DFT code, 4 runs (96 atoms): 26 to 30 s each on one H100."]}